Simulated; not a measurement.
{"material": "amorphous SiO₂/largely crystalline HfO₂ with an oxide layer of 50% Nb and 50% Sc", "family": "dipole layers between amorphous silica and largely crystalline hafnia", "design": {"dopant": "Sc", "codopant": "Nb", "share": 50}, "added_cations_1e14_per_cm2": {"Nb": 3.63, "Sc": 3.63}, "method": "Learned potentials made this structure. NEP89 quenched the two films, and PET-MAD relaxed them, and then, with every mass set to 25 u, melted the middle of the stack at 5000 K, held it at 3200 K for 4.5 ps, cooled it to 1400 K in 9 ps and then to 100 K, and relaxed it. r²SCAN at 500 eV (PAW, Γ point, dipole correction) then relaxed it for up to 12 steps, towards 0.12 eV/Å. Atoms tagged 0 stayed where the potentials put them, and those tagged 2 moved as one body. The undoped stacks' and crystalline oxides' values were calculated beforehand in the DFT code, with the same PAW files. A threshold shift is the vacuum step of a blank, which is the same stack with a layer of HfO₂, less this stack's.", "check_against_measurements": "This method missed its check: for six elements, differences between mean shifts were 0.32 V off, where 0.25 was allowed and predicting no change gives 0.44. That supports a large change's direction, and not its size. The other quantities are unchecked. No measured shift was compared for Nb. Measured with Sc alone, in other stacks: −0.05 V for a whole film of its oxide, with fixed charge taken out (Adachi et al., ECS Transactions 11(4), 157, 2007).", "limits": "There is no silicon channel, gate metal or fixed charge, and the layer was put at the interface by hand. The potentials have no explicit long-range electrostatics. PET-MAD's energies favour large dipoles more than r²SCAN's do, so it probably exaggerates differences between layers. The slab's free faces can set its gap. The melt's height is fixed by an assumed volume for each oxide, which the added thickness mostly repeats.", "note": "This is one small glass. Its step scatters from glass to glass by 0.6 to 1.2 V, depending on the layer, so only the mean of many is a prediction. A state's shares are as the DFT code divides it among the atoms, and another division would give other shares.", "zero_of_the_shifts": "The blank only adds HfO₂ to HfO₂, which should shift nothing, yet its vacuum step lies 0.26 ± 0.05 V from that of the stack with no layer, for an unknown cause. So the zero of these shifts is unsure by about that much, and those from the blank were mostly more negative than the measured ones. This layer's mean shift is negative from the blank and positive from the stack with no layer, so the calculation doesn't show which way it moves a threshold.", "threshold_shift_of_all_cells_V": {"mean": -0.1, "standard_error": 0.065, "cells": 128, "mean_from_the_stack_with_no_layer": 0.164}, "r2SCAN": {"vacuum_step_hafnia_less_silica_eV": -2.061, "slab_gap_eV": 3.454, "highest_filled_state_shares": {"O": 0.94, "Si": 0.0, "Hf": 0.03, "Sc": 0.03, "Nb": 0.01}, "lowest_empty_state_shares": {"O": 0.33, "Si": 0.01, "Hf": 0.04, "Sc": 0.07, "Nb": 0.55}, "threshold_shift_V": 0.638, "largest_force_left_eV_per_angstrom": 0.069, "dopants": {"Nb": {"effective_coordination_number": 4.24, "oxygen_bond_angstrom": 1.897, "share_of_its_oxygens_on_Si": 0.24, "share_of_its_oxygens_on_Hf": 0.41}, "Sc": {"effective_coordination_number": 5.47, "oxygen_bond_angstrom": 2.097, "share_of_its_oxygens_on_Si": 0.14, "share_of_its_oxygens_on_Hf": 0.67}}, "Si_O_Si_bridges": 45, "oxygens_on_one_Si": 6, "O_O_bonds": 0}, "structure_from_the_learned_potentials": {"cell_angstrom": [10.5, 10.5, 29.0], "elements": "O O Si O O O O O O Si Si O Si Si Si O O O Si O O O Si O O O Si Si O O Si O O O Si O Si O O Si O O O O O Si O Si O Si Si O O Si Si Si O O O O O Si O O O O Si Si O O O O Hf Hf O Hf O O Hf O Hf O O Hf Hf O Hf O Hf O O O O O O Hf O O O O O Hf O Hf O O Hf Hf O O Hf O O O O O O O O O Hf O O O O Hf O O Hf Hf Hf O O Hf O Hf Hf O O O O O Hf O Sc O Nb O Sc O O O Nb O O O Nb Sc O O O O Sc O O O O Nb", "tags": "100001000111110101000100000111101001000111011101100111001001000100101010111212121111222121222211111122111121212122212122121122121111222222221122111111111111111111111111", "positions_angstrom": [[5.061, 4.408, 9.988], [2.27, 1.735, 8.246], [4.449, 5.534, 6.049], [8.019, 7.15, 5.056], [8.524, 3.012, 6.281], [9.856, 5.59, 10.137], [5.318, 6.712, 5.308], [0.569, 9.319, 8.496], [6.514, 10.289, 7.546], [2.976, 0.812, 9.384], [2.074, 7.893, 11.554], [5.754, 8.686, 9.586], [8.571, 1.522, 11.302], [0.792, 0.105, 11.471], [6.81, 8.898, 8.364], [7.355, 9.949, 14.975], [5.598, 1.404, 5.683], [8.324, 9.034, 8.98], [6.651, 0.181, 5.948], [6.735, 7.722, 7.254], [9.37, 0.597, 7.7], [5.462, 10.307, 11.676], [8.494, 4.187, 7.393], [1.124, 5.967, 8.172], [9.398, 8.479, 6.747], [2.342, 7.92, 7.025], [1.857, 1.486, 6.658], [9.955, 3.931, 9.965], [4.484, 1.239, 9.78], [1.555, 7.406, 12.99], [5.61, 6.562, 13.004], [7.057, 4.287, 8.094], [3.54, 4.228, 12.315], [2.818, 5.676, 5.955], [5.484, 4.293, 8.438], [4.0, 6.563, 13.312], [4.62, 2.615, 6.181], [8.17, 0.663, 5.511], [8.886, 5.684, 6.977], [5.164, 8.812, 11.103], [1.006, 9.044, 11.161], [5.999, 7.777, 12.032], [1.88, 10.378, 6.427], [3.584, 8.481, 11.296], [9.125, 3.04, 11.011], [0.98, 5.653, 9.739], [4.791, 5.529, 7.644], [3.338, 5.106, 13.687], [7.236, 1.251, 10.376], [1.972, 9.331, 7.66], [1.638, 6.504, 6.705], [8.2, 3.043, 14.839], [9.83, 0.557, 10.918], [5.002, 4.067, 11.575], [9.27, 1.555, 6.377], [6.573, 7.714, 5.634], [1.943, 6.636, 10.536], [0.367, 1.914, 6.1], [4.869, 4.063, 5.449], [5.503, 2.553, 11.761], [4.868, 2.918, 7.783], [9.285, 6.987, 6.095], [3.149, 9.836, 8.652], [5.988, 5.139, 12.314], [9.59, 3.572, 8.421], [6.321, 9.27, 5.162], [5.673, 1.208, 10.881], [9.541, 9.507, 8.003], [2.022, 0.858, 10.711], [3.066, 2.214, 5.861], [1.114, 4.023, 10.052], [0.346, 6.641, 5.703], [5.107, 4.408, 19.754], [8.608, 4.139, 19.79], [3.567, 8.559, 19.421], [3.294, 0.687, 22.407], [3.43, 6.132, 16.651], [8.544, 9.779, 21.928], [5.011, 9.837, 19.816], [6.793, 7.374, 23.941], [10.257, 1.459, 18.234], [6.17, 7.611, 16.767], [10.276, 5.521, 20.204], [6.82, 1.74, 18.439], [10.294, 5.935, 22.418], [3.29, 4.561, 23.892], [8.547, 3.27, 23.514], [6.296, 6.776, 14.46], [5.045, 8.522, 23.512], [10.321, 0.105, 20.054], [1.545, 7.051, 22.126], [5.043, 1.806, 22.121], [5.044, 7.053, 22.123], [3.292, 9.811, 23.875], [0.704, 6.483, 16.473], [8.407, 9.629, 19.844], [4.444, 4.606, 14.812], [3.188, 2.774, 16.463], [8.969, 7.778, 19.511], [8.622, 5.336, 18.084], [10.292, 7.373, 23.941], [3.294, 5.934, 22.418], [3.288, 0.491, 20.319], [1.394, 4.052, 19.894], [8.694, 7.643, 17.091], [8.618, 2.824, 18.039], [6.793, 5.937, 22.415], [3.256, 1.893, 18.3], [10.298, 2.12, 23.934], [6.816, 3.165, 19.96], [8.544, 8.525, 23.513], [5.255, 5.93, 18.334], [8.549, 4.529, 21.935], [1.548, 1.805, 22.116], [1.54, 9.776, 21.928], [6.793, 0.495, 20.285], [6.796, 9.817, 23.884], [10.204, 2.87, 20.049], [5.049, 9.778, 21.929], [10.299, 4.563, 23.892], [1.744, 9.668, 19.759], [3.294, 2.117, 23.941], [6.917, 5.703, 20.235], [3.304, 3.198, 19.854], [5.04, 4.527, 21.935], [5.043, 3.27, 23.516], [1.561, 5.352, 18.392], [6.794, 4.564, 23.886], [0.494, 6.933, 14.606], [7.2, 6.955, 18.512], [10.293, 6.712, 18.285], [6.568, 8.589, 19.46], [8.543, 7.054, 22.124], [10.296, 0.686, 22.408], [6.794, 2.123, 23.937], [1.544, 8.52, 23.512], [6.794, 0.688, 22.409], [3.296, 7.371, 23.944], [10.293, 9.815, 23.883], [8.545, 1.805, 22.121], [5.136, 3.091, 18.106], [3.397, 5.711, 20.292], [1.547, 3.269, 23.514], [1.544, 4.525, 21.933], [3.077, 6.776, 18.632], [9.605, 8.539, 14.411], [7.192, 1.247, 14.576], [1.339, 2.842, 18.178], [1.827, 4.465, 16.507], [1.88, 5.151, 14.405], [1.71, 0.389, 18.215], [6.712, 1.74, 16.437], [8.718, 4.364, 15.973], [8.143, 1.274, 12.841], [0.774, 0.336, 13.114], [10.303, 0.696, 16.196], [0.239, 10.049, 14.799], [7.786, 8.026, 15.379], [1.216, 7.95, 18.925], [9.093, 5.873, 14.879], [5.491, 1.746, 14.263], [8.434, 0.314, 18.266], [5.112, 2.955, 15.901], [4.966, 0.567, 18.266], [6.527, 4.664, 16.342], [1.463, 8.868, 15.321], [10.435, 3.844, 16.191], [5.256, 6.047, 16.188]]}, "structure_after_r2SCAN": {"cell_angstrom": [10.5, 10.5, 29.0], "elements": "O O Si O O O O O O Si Si O Si Si Si O O O Si O O O Si O O O Si Si O O Si O O O Si O Si O O Si O O O O O Si O Si O Si Si O O Si Si Si O O O O O Si O O O O Si Si O O O O Hf Hf O Hf O O Hf O Hf O O Hf Hf O Hf O Hf O O O O O O Hf O O O O O Hf O Hf O O Hf Hf O O Hf O O O O O O O O O Hf O O O O Hf O O Hf Hf Hf O O Hf O Hf Hf O O O O O Hf O Sc O Nb O Sc O O O Nb O O O Nb Sc O O O O Sc O O O O Nb", "tags": "100001000111110101000100000111101001000111011101100111001001000100101010111212121111222121222211111122111121212122212122121122121111222222221122111111111111111111111111", "positions_angstrom": [[5.141, 4.411, 9.996], [2.27, 1.735, 8.246], [4.449, 5.534, 6.049], [8.019, 7.15, 5.056], [8.524, 3.012, 6.281], [10.023, 5.502, 10.232], [5.318, 6.712, 5.308], [0.569, 9.319, 8.496], [6.514, 10.289, 7.546], [3.062, 0.82, 9.359], [2.308, 7.731, 11.516], [5.799, 8.651, 9.594], [8.768, 1.369, 11.197], [0.979, -0.033, 11.445], [6.81, 8.898, 8.364], [8.025, 9.82, 14.993], [5.598, 1.404, 5.683], [8.328, 9.028, 8.976], [6.651, 0.181, 5.948], [6.735, 7.722, 7.254], [9.37, 0.597, 7.7], [5.577, 10.286, 11.67], [8.494, 4.187, 7.393], [1.124, 5.967, 8.172], [9.398, 8.479, 6.747], [2.342, 7.92, 7.025], [1.857, 1.486, 6.658], [10.085, 3.863, 9.937], [4.59, 1.216, 9.769], [1.891, 7.109, 12.922], [6.058, 6.53, 13.005], [7.057, 4.287, 8.094], [3.907, 4.207, 12.39], [2.818, 5.676, 5.955], [5.484, 4.293, 8.438], [4.494, 6.506, 13.498], [4.62, 2.615, 6.181], [8.17, 0.663, 5.511], [8.886, 5.684, 6.977], [5.347, 8.764, 11.149], [1.24, 8.9, 11.179], [6.298, 7.798, 12.05], [1.88, 10.378, 6.427], [3.81, 8.33, 11.363], [9.322, 2.889, 10.954], [1.113, 5.578, 9.723], [4.791, 5.529, 7.644], [3.87, 5.02, 13.795], [7.398, 1.113, 10.317], [1.972, 9.331, 7.66], [1.638, 6.504, 6.705], [8.933, 2.768, 14.864], [10.017, 0.378, 10.853], [5.303, 4.05, 11.559], [9.27, 1.555, 6.377], [6.573, 7.714, 5.634], [2.168, 6.526, 10.442], [0.367, 1.914, 6.1], [4.869, 4.063, 5.449], [5.784, 2.525, 11.693], [4.868, 2.918, 7.783], [9.285, 6.987, 6.095], [3.149, 9.836, 8.652], [6.344, 5.13, 12.214], [9.59, 3.572, 8.421], [6.321, 9.27, 5.162], [5.829, 1.155, 10.832], [9.541, 9.507, 8.003], [2.161, 0.803, 10.715], [3.066, 2.214, 5.861], [1.246, 3.935, 9.926], [0.346, 6.641, 5.703], [5.826, 4.237, 19.762], [9.311, 3.969, 19.804], [4.295, 8.396, 19.404], [4.042, 0.487, 22.42], [4.122, 5.963, 16.677], [9.292, 9.579, 21.942], [5.743, 9.66, 19.828], [7.541, 7.174, 23.955], [10.98, 1.266, 18.238], [6.821, 7.457, 16.769], [10.996, 5.336, 20.227], [7.525, 1.567, 18.437], [11.042, 5.735, 22.432], [4.038, 4.361, 23.905], [9.295, 3.07, 23.528], [6.892, 6.657, 14.4], [5.793, 8.322, 23.526], [11.054, -0.081, 20.071], [2.293, 6.851, 22.139], [5.79, 1.606, 22.135], [5.792, 6.853, 22.137], [4.04, 9.611, 23.888], [1.4, 6.393, 16.539], [9.133, 9.454, 19.86], [5.038, 4.453, 14.82], [3.858, 2.599, 16.51], [9.676, 7.603, 19.533], [9.318, 5.172, 18.104], [11.04, 7.173, 23.954], [4.042, 5.734, 22.432], [4.022, 0.315, 20.333], [2.09, 3.858, 19.915], [9.342, 7.504, 17.115], [9.316, 2.678, 18.005], [7.541, 5.737, 22.429], [3.972, 1.715, 18.346], [11.046, 1.921, 23.948], [7.539, 2.979, 19.969], [9.292, 8.325, 23.526], [5.978, 5.734, 18.323], [9.297, 4.329, 21.949], [2.296, 1.605, 22.13], [2.287, 9.577, 21.941], [7.519, 0.314, 20.302], [7.544, 9.617, 23.898], [10.89, 2.686, 20.061], [5.797, 9.578, 21.942], [11.047, 4.363, 23.906], [2.476, 9.486, 19.772], [4.042, 1.917, 23.955], [7.642, 5.523, 20.249], [4.011, 3.028, 19.888], [5.788, 4.327, 21.949], [5.791, 3.07, 23.53], [2.267, 5.17, 18.425], [7.542, 4.364, 23.9], [1.039, 6.726, 14.667], [7.895, 6.787, 18.5], [10.989, 6.55, 18.322], [7.294, 8.427, 19.45], [9.29, 6.854, 22.137], [11.044, 0.486, 22.422], [7.542, 1.924, 23.951], [2.292, 8.321, 23.526], [7.542, 0.488, 22.423], [4.044, 7.171, 23.958], [11.041, 9.615, 23.897], [9.293, 1.605, 22.135], [5.827, 2.927, 18.136], [4.148, 5.546, 20.308], [2.295, 3.07, 23.528], [2.292, 4.326, 21.946], [3.776, 6.607, 18.654], [10.182, 8.332, 14.476], [7.771, 1.102, 14.569], [2.051, 2.655, 18.223], [2.507, 4.287, 16.563], [2.442, 5.009, 14.54], [2.434, 0.205, 18.233], [7.351, 1.601, 16.452], [9.387, 4.094, 16.04], [8.41, 1.142, 12.748], [1.012, 0.206, 13.079], [10.992, 0.489, 16.252], [0.795, 9.863, 14.796], [8.382, 7.886, 15.406], [1.931, 7.758, 18.987], [9.72, 5.641, 14.982], [6.056, 1.605, 14.301], [9.151, 0.166, 18.299], [5.745, 2.806, 15.914], [5.684, 0.395, 18.286], [7.181, 4.496, 16.288], [2.108, 8.728, 15.166], [11.127, 3.663, 16.255], [5.926, 5.891, 16.164]]}, "run_times": ["melt and quench of 2 cells with the learned potential PET-MAD, 64 runs (168 atoms): 2,104 to 5,550 s each on 4 vCPUs (AMD EPYC, Intel Xeon).", "r²SCAN relaxation, 128 runs (168 atoms): 101 to 1,248 s each on 16 vCPUs (AMD EPYC, Intel Xeon).", "HSE06 single point, 4 runs (168 atoms): 422 to 907 s each on 16 vCPUs (AMD EPYC, Intel Xeon)."]}